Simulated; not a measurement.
{"formula": "C28H26FeN4O18", "space_group": "P-1", "property": "relaxed structure and formation energy", "method": {"name": "r²SCAN+rVV10", "program": "dft", "known_error": "On molecular and organic crystals with hydrogen in our tests, none with a Hubbard U, it put 14 formation energies 0.1 eV per atom below their measured enthalpies, and made volumes 5% too small, on average. Its competing phases and elements may have used any of our builds. Put on one zero, their energies agreed within 0.13 meV per atom in nine of ten, but about one magnetic run in fifty ended in another state."}, "notes": ["The hull is built from a list of measured and predicted phases of these elements, in the same method. Most of those were relaxed by a learned potential and then loosely by DFT, which in a few left the potential's cell as it was.", "In our tests the cohesive energies of 22 transition metals missed by 0.4 eV per atom on average, and a compound carries its elements' errors in proportion.", "The states at the Fermi level are averaged over about 0.1 eV.", "The formation energy leaves out zero-point energy, which matters with so much hydrogen, and in our tests those of compounds rich in N–H bonds lay 0.06 to 0.19 eV per atom below their measured enthalpies.", "The cohesive energy is relative to free atoms, and not to free molecules.", "An organic compound can lie far above the hull and still keep, since its bonds change only over high barriers.", "The groups are judged by their atoms' distances, and leave out bonds to metals.", "A label such as N1 counts that element's sites, in the structure's order.", "The formation energy is relative to N₂ molecules, H₂ molecules, ferromagnetic bcc Fe, graphite and O₂ molecules.", "Our list of phases has no other structure of this formula, so none was compared.", "Without a U, r²SCAN+rVV10 can turn an insulating salt or complex with moments into a metal.", "r²SCAN+rVV10 can give a metal moments that are too large, or that the real one lacks, and can choose the wrong order."], "caution": "Some of these results are doubtful; see the notes after them.", "structure": {"cell": {"a": 6.552, "b": 9.988, "c": 10.762, "alpha": 101.89, "beta": 96.39, "gamma": 96.03}, "sites": [["N", "2i", 0.1416, 0.6043, 0.3231], ["N", "2i", 0.3472, 0.2977, 0.6383], ["H", "2i", 0.1102, 0.4992, 0.2792], ["H", "2i", 0.1235, 0.6641, 0.1503], ["H", "2i", 0.1667, 0.5531, 0.5004], ["H", "2i", 0.1819, 0.9124, 0.2525], ["H", "2i", 0.2312, 0.7941, 0.6195], ["H", "2i", 0.2629, -0.0106, 0.7085], ["H", "2i", 0.2518, 0.4632, 0.9608], ["H", "2i", 0.2708, 0.1069, 0.342], ["H", "2i", 0.3439, 0.2371, 0.8111], ["H", "2i", 0.3615, 0.8919, 0.0376], ["H", "2i", 0.3546, 0.3466, 0.46], ["H", "2i", 0.3832, 0.4034, 0.6814], ["H", "2i", 0.4019, 0.0574, 0.1078], ["Fe", "1a", 0, 0, 0], ["C", "2i", 0.0298, 0.2454, 0.1845], ["C", "2i", 0.1077, 0.2874, 0.065], ["C", "2i", 0.1458, 0.7008, 0.253], ["C", "2i", 0.17, 0.6374, 0.4516], ["C", "2i", 0.1809, 0.8383, 0.3127], ["C", "2i", 0.2068, 0.773, 0.5162], ["C", "2i", 0.2139, 0.8782, 0.4474], ["C", "2i", 0.2578, 0.0234, 0.5139], ["C", "2i", 0.2822, 0.0635, 0.6488], ["C", "2i", 0.2816, 0.1281, 0.4451], ["C", "2i", 0.3259, 0.2008, 0.7081], ["C", "2i", 0.3273, 0.2635, 0.5094], ["C", "2i", 0.3677, 0.6219, 0.8997], ["C", "2i", 0.4503, 0.6634, 0.781], ["O", "2i", 0.0237, 0.8835, 0.8273], ["O", "2i", 0.0215, 0.336, 0.2804], ["O", "2i", 0.1063, 0.1895, 0.969], ["O", "2i", 0.1641, 0.4122, 0.072], ["O", "2i", 0.3001, 0.976, 0.0669], ["O", "2i", 0.3095, 0.4892, 0.8827], ["O", "2i", 0.3575, 0.7066, 0.9978], ["O", "2i", 0.4526, 0.5681, 0.6854], ["O", "2i", 0.5074, 0.789, 0.7917]], "relaxed_in": "r²SCAN+rVV10", "before_relaxation": {"source": "a measured one from the Crystallography Open Database", "space_group": "P-1", "cell": {"a": 7.093, "b": 10.092, "c": 10.633, "alpha": 101.76, "beta": 96.29, "gamma": 98.09}, "sites": [["N", "2i", 0.1471, 0.6094, 0.3249], ["N", "2i", 0.3408, 0.2992, 0.6407], ["H", "2i", 0.1264, 0.5239, 0.2864], ["H", "2i", 0.1447, 0.6768, 0.1654], ["H", "2i", 0.1576, 0.5754, 0.4998], ["H", "2i", 0.1974, 0.9048, 0.2654], ["H", "2i", 0.2114, 0.801, 0.6077], ["H", "2i", 0.2455, 0.0024, 0.6984], ["H", "2i", 0.256, 0.472, 0.949], ["H", "2i", 0.2866, 0.1064, 0.3593], ["H", "2i", 0.3118, 0.2312, 0.7991], ["H", "2i", 0.341, 0.917, 0.025], ["H", "2i", 0.3595, 0.3313, 0.4669], ["H", "2i", 0.3667, 0.3846, 0.6793], ["H", "2i", 0.378, 0.051, 0.082], ["Fe", "1a", 0, 0, 0], ["C", "2i", 0.0426, 0.251, 0.1907], ["C", "2i", 0.1105, 0.2936, 0.0692], ["C", "2i", 0.1588, 0.703, 0.2554], ["C", "2i", 0.1666, 0.6438, 0.4529], ["C", "2i", 0.1916, 0.8391, 0.3154], ["C", "2i", 0.1999, 0.7784, 0.5176], ["C", "2i", 0.2162, 0.8808, 0.4489], ["C", "2i", 0.2582, 0.0272, 0.5168], ["C", "2i", 0.2671, 0.068, 0.6493], ["C", "2i", 0.2924, 0.1294, 0.4491], ["C", "2i", 0.3076, 0.2047, 0.7096], ["C", "2i", 0.3346, 0.2635, 0.5133], ["C", "2i", 0.3614, 0.6229, 0.9004], ["C", "2i", 0.4401, 0.6608, 0.7805], ["O", "2i", 0.0075, 0.8757, 0.8173], ["O", "2i", 0.0415, 0.3428, 0.288], ["O", "2i", 0.0999, 0.1993, 0.9702], ["O", "2i", 0.1688, 0.4186, 0.0784], ["O", "2i", 0.2922, 0.9821, 0.0597], ["O", "2i", 0.3026, 0.4917, 0.8857], ["O", "2i", 0.3562, 0.7086, 0.9973], ["O", "2i", 0.4358, 0.5647, 0.6837], ["O", "2i", 0.4985, 0.7842, 0.788]]}}, "values": {"formation_energy_eV_per_atom": -0.545, "energy_above_hull_meV_per_atom": 178, "cohesive_energy_eV_per_atom": 5.12, "band_gap_eV": 0.0, "states_at_fermi_level_per_eV_per_atom": 0.11, "unenhanced_sommerfeld_coefficient_mJ_per_K2_per_mol_of_atoms": 0.27, "density_g_per_cm3": 1.86, "volume_Å3_per_atom": 8.82, "magnetic_order": "ferromagnetic", "kind_of_order_is_decided_in_this_method": false, "net_moment_μB_per_formula_unit": 4.0, "covalent_groups_of_non_metals_per_formula_unit": {"C10H10N2": 2, "C2HO4": 2, "H2O": 2, "C2O4": 2}, "dimensions_of_bonding": 0, "is_polar": false, "nearest_neighbours_Å": {"H–O": 0.98, "N–H": 1.05, "H–C": 1.08, "C–O": 1.22, "C–C": 1.37, "Fe–O": 2.01}, "neighbours": {"N1 and N2": "1 H at 1.05 Å and 2 C at 1.34 to 1.35 Å (C–N–C 121 to 122°)", "H1 and H12": "1 N at 1.05 Å, facing 1 O at 1.65 to 1.68 Å (N–H···O 151 to 156°)", "H2, H3, H4, H5, H6, H8, H9 and H11": "1 C at 1.08 Å", "H7 and H13": "1 O at 0.99 to 1.03 Å, facing 1 O at 1.54 to 1.69 Å (O–H···O 157 to 175°)", "H10": "1 O at 0.98 Å, facing 1 O at 1.81 Å (O–H···O 153°)", "Fe": "6 O (2 at 2.01, 2 at 2.05 and 2 at 2.07 Å) [FeO₆ octahedron, angles 81 to 99°]", "C1, C2, C13 and C14": "2 O at 1.22 to 1.31 Å (124 to 127° apart) and 1 C at 1.55 to 1.56 Å", "C3, C4, C11 and C12": "1 H at 1.08 Å, 1 N at 1.34 to 1.35 Å and 1 C at 1.37 Å (N–C–C 120 to 121°)", "C5, C6, C9 and C10": "1 H at 1.08 Å and 2 C at 1.37 to 1.41 Å (C–C–C 120°)", "C7 and C8": "3 C at 1.40 to 1.46 Å", "O1 and O3": "1 C at 1.27 Å and 1 Fe at 2.01 to 2.05 Å (C–O–Fe 113 to 115°)", "O2, O4, O7, O8 and O9": "1 C at 1.22 to 1.25 Å", "O5": "2 H at 0.98 and 0.99 Å (114° apart) and 1 Fe at 2.07 Å", "O6": "1 H at 1.03 Å and 1 C at 1.31 Å"}, "lowest_mixture_of_other_formulas": [{"formula": "NH4HCO3", "space_group": "Pccn", "share_of_atoms": 0.519, "formation_energy_eV_per_atom": -0.965, "structure_is_from": "the Materials Project"}, {"formula": "C", "share_of_atoms": 0.302}, {"formula": "H2O", "space_group": "R-3", "share_of_atoms": 0.117, "formation_energy_eV_per_atom": -1.067, "structure_is_from": "the Materials Project"}, {"formula": "Fe2O3", "space_group": "R-3c", "share_of_atoms": 0.033, "formation_energy_eV_per_atom": -1.735, "structure_is_from": "the Materials Project"}, {"formula": "CO2", "space_group": "Pa-3", "share_of_atoms": 0.029, "formation_energy_eV_per_atom": -1.384, "structure_is_from": "the Materials Project"}], "energy_above_that_mixture_meV_per_atom": 178}, "measured": ["Measured at an unlisted temperature: a = 7.093 Å, b = 10.092 Å, c = 10.633 Å, α = 101.76°, β = 96.29° and γ = 98.09° (Acta Crystallographica C, 2007; COD 2015914). The relaxed volume is 7.0% smaller. In the measured cell, the relaxed fractional coordinates put every atom but H within 0.16 Å of its measured place, and every H within 0.36 Å. A measured place of H is often rough, above all where it was found with X-rays, which hardly see H and put it too near the atom that it is bonded to."], "notes_on_the_results": {"notes": ["DFT reaches this structure both by itself and after a learned potential has taken the relaxation's first steps. No distortion of lower symmetry was looked for, except any that an order of spins or orbitals brings, so the crystal may be unstable against one.", "Its volume ends 7% smaller and its cell's a ends 8% shorter than in the measured structure from which it began. The calculation leaves out thermal and zero-point expansion.", "The strongest bonds, judged by their lengths, form separate C₁₀H₁₀N₂, FeH₄C₄O₁₀ and C₂HO₄ groups, and the shortest contact between those is H–O at 1.54 Å. Between atoms other than H it is O–O at 2.56 Å.", "The magnetic order is undecided, since the lowest states are too close to rank with confidence.", "Any gap is under 0.05 eV. Its Fermi level lies about 0.1 eV above a gap of about 1.4 eV, with 1 electron between them for every 77 atoms, and about 0.9 eV below a gap of about 0.5 eV, with 6 holes between them for every 77 atoms."]}, "run_times": {"relaxation_and_ground_state": ["The learned potential PET-OMat, first guess at the structure, which DFT may not use (77 atoms): 87 s on 4 vCPUs (AMD EPYC).", "r²SCAN+rVV10 single point, 22 runs: from 10 s (77 atoms, 36 k-points, light settings) to 5.0 min (77 atoms, 160 k-points, spin-polarised) on 16 vCPUs, summing to 28 min.", "r²SCAN+rVV10 relaxation, 13 runs: from 40 s (77 atoms, 24 k-points, spin-polarised, 2 steps) to 14 min (154 atoms, 30 k-points, spin-polarised, 20 steps) on 16 vCPUs, summing to 66 min.", "r²SCAN+rVV10 single point with band energies, 2 runs (77 atoms, 160 k-points, spin-polarised): 2.5 min (bands at 196 k-points) and 2.6 min (bands at 45 k-points) on 16 vCPUs (AMD EPYC).", "Together these used 27 vCPU-hours."]}}